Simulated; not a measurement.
{"formula": "K2Na2ThO4", "space_group": "C2/m", "property": "relaxed structure and formation energy", "method": {"name": "r²SCAN", "program": "our DFT code", "known_error": "On oxides and halides in our tests, it missed measured formation enthalpies by 0.07 eV per atom and volumes by 1% on average. Its competing phases and elements may have used any of our builds. Put on one zero, their energies agreed within 0.13 meV per atom in nine of ten, but about one magnetic run in fifty ended in another state."}, "notes": ["A learned potential took the relaxation's first steps, and DFT finished it. No distortion of lower symmetry was looked for, except any that an order of spins or orbitals brings, so the crystal may be unstable against one.", "The values with spin–orbit coupling rest on a further run, with no atom moved. All the others leave it out. In our tests on ThN and ThTe, the coupling raised the formation energy by 0.01 eV per atom in our DFT code, but by 0.06 and 0.03 in VASP.", "The hull is built from a list of measured and predicted phases of these elements, in the same method. Most of those were relaxed by a learned potential and then loosely by DFT, which in a few left the potential's cell as it was.", "In our tests the cohesive energies of Th to Cm missed by up to 1 eV per atom.", "A label such as O1 counts that element's sites, in the structure's order.", "The formation energy is relative to bcc K, bcc Na, fcc Th and O₂ molecules.", "Our list of phases has no other structure of this formula, so none was compared.", "Thorium has no stable isotope, so this crystal is radioactive.", "The gap in r²SCAN is typically 20 to 30% too narrow, by our tests.", "With spin–orbit coupling a gap in r²SCAN is usually too narrow, so it needn't be nearer the real one than the gap without."], "values": {"formation_energy_eV_per_atom": -2.316, "energy_above_hull_meV_per_atom": 11, "cohesive_energy_eV_per_atom": 4.67, "band_gap_eV": 2.43, "gap_is_direct": true, "least_direct_gap_eV": 2.43, "density_g_per_cm3": 4.17, "volume_Å3_per_atom": 18.58, "magnetic_order": "none", "formation_energy_with_spin_orbit_eV_per_atom": -2.317, "band_gap_with_spin_orbit_eV": 2.32, "least_direct_gap_with_spin_orbit_eV": 2.32, "dimensions_of_bonding": 3, "is_polar": false, "nearest_neighbours_Å": {"Th–O": 2.28, "Na–O": 2.31, "K–O": 2.71}, "neighbours": {"K": "5 O (2 at 2.71, 1 at 2.72 and 2 at 2.90 Å)", "Na": "4 O (1 at 2.31, 2 at 2.32 and 1 at 2.34 Å) [NaO₄, with angles of 89, 106, 107 and 154°]", "Th": "6 O (2 at 2.28 and 4 at 2.40 Å) [ThO₆ octahedron, angles 78 to 102°]", "O1": "1 Th at 2.28 Å, 3 Na (1 at 2.31 and 2 at 2.32 Å) and 2 K at 2.71 Å", "O2": "1 Na at 2.34 Å, 2 Th at 2.40 Å and 3 K (1 at 2.72 and 2 at 2.90 Å)"}, "shortest_distances_of_other_pairs_Å": {"Na–Na": 2.8, "Na–Th": 3.33, "K–Na": 3.33, "K–K": 3.56, "Th–Th": 3.72, "K–Th": 3.73}, "lowest_mixture_of_other_formulas": [{"formula": "K2ThO3", "space_group": "C2/c", "share_of_atoms": 0.667, "formation_energy_eV_per_atom": -2.812, "structure_is_from": "the Materials Project"}, {"formula": "Na2O", "space_group": "Fm-3m", "share_of_atoms": 0.333, "formation_energy_eV_per_atom": -1.356, "structure_is_from": "the Materials Project"}], "energy_above_that_mixture_meV_per_atom": 11}, "structure": {"cell": {"a": 12.641, "b": 3.724, "c": 8.879, "beta": 126.84}, "sites": [["K", "4i", 0.1811, 0, 0.7892], ["Na", "4i", 0.3509, 0, 0.6128], ["Th", "2a", 0, 0, 0], ["O", "4i", 0.2016, 0, 0.2881], ["O", "4i", 0.4376, 0, 0.1013]], "relaxed_in": "r²SCAN", "before_relaxation": {"source": "a calculated one from the Alexandria database", "space_group": "C2/m", "cell": {"a": 12.79, "b": 3.752, "c": 8.992, "beta": 126.98}, "sites": [["K", "4i", 0.1819, 0, 0.7888], ["Na", "4i", 0.3518, 0, 0.6136], ["Th", "2a", 0, 0, 0], ["O", "4i", 0.2006, 0, 0.2867], ["O", "4i", 0.4377, 0, 0.099]]}}, "notes_on_the_results": {"notes": ["Through its 4 O, Na shares edges with 2 Na and 2 Th, and corners with 2 Na (Na–O–Na 107°) and 1 Th. Through its 6 O, Th shares edges with 4 Na and 2 Th, and corners with 2 Na. That count leaves out K.", "No moments survive from a start with parallel spins.", "The band gap is direct, at Γ."]}, "run_times": {"relaxation_and_ground_state": ["The learned potential PET-MAD, first guess at the structure, which DFT may not use (9 atoms): 14 s on 4 vCPUs (Intel Xeon).", "Our DFT code, r²SCAN single point, 3 runs (9 atoms): from 5 s (40 k-points) to 12 s (240 k-points) on 4 vCPUs, summing to 29 s.", "Our DFT code, r²SCAN relaxation (9 atoms, 60 k-points, 6 steps): 12 s on 4 vCPUs (AMD EPYC).", "Our DFT code, r²SCAN single point with band energies, 2 runs (9 atoms, 60 k-points): 12 s (bands at 139 k-points) and 12 s (bands at 14 k-points) on 4 vCPUs.", "Our DFT code, r²SCAN+SOC single point with band energies, 2 runs (9 atoms, 40 k-points): 6 s (bands at 12 k-points) and 10 s (with a search for the band edges over many further k-points) on 16 vCPUs (Intel Xeon).", "Together these used 9.5 vCPU-minutes."]}}